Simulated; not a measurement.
{"formula": "TlMo2O2Cl7", "space_group": "Pmmn", "property": "band gap and magnetic moments under pressure", "method": {"name": "r²SCAN+U+rVV10 (U = 2.7 eV on Mo), from cells of slightly less and more volume with the shape and atoms relaxed, at 0 K", "program": "dft", "known_error": "In our tests of r²SCAN on nine mostly stiff crystals without moments, the gap's dE/d ln V was on average 1.0 eV from the measured one and its dE/dP 7 meV per GPa, though a soft crystal's error per GPa can be many times that, and those tests say nothing of a magnet's slopes."}, "notes": ["Its molecules, chains or layers are only weakly bound to one another, so the modulus, and any slope per GPa, is rough.", "The slopes leave out spin–orbit coupling, which can change them.", "The remaining notes are on the crystal's structure and ground state.", "r²SCAN+U+rVV10 can choose the wrong magnetic order, or give one to a crystal that really has none.", "A U can give moments to a compound with one d electron that really has none, as it does the metal SrVO₃, and VO₂, whose ions really pair."], "caution": "The crystal's structure or ground state is in some doubt; see the notes after the results.", "values": {"gap_slope_with_pressure_meV_per_GPa": -77.2, "gap_slope_with_log_volume_eV": 1.22, "least_direct_gap_slope_with_log_volume_eV": 1.25, "log_moment_slope_with_log_volume": 0.07, "hydrostatic_bulk_modulus_GPa": 15.7}, "structure": {"origin_choice": 2, "cell": {"a": 6.894, "b": 9.517, "c": 8.813}, "sites": [["Tl", "2a", 0.25, 0.25, 0.0502], ["Mo", "4e", 0.25, 0.5659, 0.6777], ["O", "4e", 0.25, 0.0075, 0.5076], ["Cl", "2b", 0.25, 0.75, 0.9076], ["Cl", "4f", 0.5097, 0.25, 0.3996], ["Cl", "8g", 0.0085, 0.0559, 0.8061]], "relaxed_in": "r²SCAN+U+rVV10 (U = 2.7 eV on Mo)", "starting_structure": "a calculated one from the Materials Project"}, "ground_state": {"method": "r²SCAN+U+rVV10", "program": "dft", "energy_above_hull_meV_per_atom": 34, "band_gap_eV": 2.32, "band_gap_with_spin_orbit_eV": 2.31, "magnetic_order": "antiferromagnetic"}, "notes_on_the_results": {"notes": ["With 2% less and more volume (steps of 0.02 in ln V), and the shape and atoms relaxed, in the same magnetic order, the pressure changes by +0.34 and −0.29 GPa, which is a bulk modulus of 15.7 GPa. Each 1% of volume changes a by 0.22%, b by 0.24% and c by 0.54%.", "The r²SCAN+U+rVV10 gap changes by −25 meV when squeezed and by +23 meV when stretched, so dE/d ln V is 1.22 eV and dE/dP is −77.2 meV per GPa.", "The least direct gap changes by −26 meV when squeezed and by +24 meV when stretched, so its dE/d ln V is 1.25 eV and its dE/dP is −79.2 meV per GPa.", "The integral of the spin density's size, which is 0.22 μB per atom, changes by −0.14% when squeezed and by +0.14% when stretched, so d ln m/d ln V is 0.07.", "The remaining notes are on the crystal's structure and ground state.", "A U works against bonds between atoms of Mo or W, and favours moments in their place. In this crystal, atoms of Mo or W have moments, and their polyhedra share edges or faces. Not all such neighbours really bond. But if these do, their moments, their couplings and the gap may be false, and a form with shorter bonds may be more stable. An oxide may also seem much more stable than it is: of 36 with such moments, the U lowered the energy above the hull in 28, and by over 100 meV per atom in 11.", "The gap in r²SCAN+U+rVV10 may be too narrow, but a U on Mo or W can also open a gap in a crystal that is really a metal."]}, "run_times": {"this_property": ["r²SCAN+U+rVV10 relaxation in a fixed cell, 7 runs (48 atoms, 36 k-points, spin-polarised): from 40 s (1 step) to 2.4 min (6 steps) on 16 vCPUs, summing to 11 min.", "r²SCAN+U+rVV10 single point with band energies, 3 runs (48 atoms, 36 k-points, bands at 69 k-points, spin-polarised): 2.4 to 2.8 min each on 16 vCPUs (AMD EPYC), summing to 7.7 min.", "Together these used 5.1 vCPU-hours."]}}